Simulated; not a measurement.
{"material": "amorphous SiO₂/largely crystalline HfO₂ with an oxide layer of 75% Ba and 25% Cs", "family": "dipole layers between amorphous silica and largely crystalline hafnia", "design": {"dopant": "Ba", "codopant": "Cs", "share": 25}, "added_cations_1e14_per_cm2": {"Ba": 5.44, "Cs": 1.81}, "method": "Learned potentials made this structure. NEP89 quenched the two films, and PET-MAD relaxed them, and then, with every mass set to 25 u, melted the middle of the stack at 5000 K, held it at 3200 K for 4.5 ps, cooled it to 1400 K in 9 ps and then to 100 K, and relaxed it. r²SCAN at 500 eV (PAW, Γ point, dipole correction) then relaxed it for up to 12 steps, towards 0.12 eV/Å. Atoms tagged 0 stayed where the potentials put them, and those tagged 2 moved as one body. The undoped stacks' and crystalline oxides' values were calculated beforehand in the DFT code, with the same PAW files. A threshold shift is the vacuum step of a blank, which is the same stack with a layer of HfO₂, less this stack's.", "check_against_measurements": "This method missed its check: for six elements, differences between mean shifts were 0.32 V off, where 0.25 was allowed and predicting no change gives 0.44. That supports a large change's direction, and not its size. The other quantities are unchecked. No measured shift was compared for Ba. No measured shift was compared for Cs.", "limits": "There is no silicon channel, gate metal or fixed charge, and the layer was put at the interface by hand. The potentials have no explicit long-range electrostatics. PET-MAD's energies favour large dipoles more than r²SCAN's do, so it probably exaggerates differences between layers. The slab's free faces can set its gap. The melt's height is fixed by an assumed volume for each oxide, which the added thickness mostly repeats.", "note": "This is one small glass. Its step scatters from glass to glass by 0.6 to 1.2 V, depending on the layer, so only the mean of many is a prediction. A state's shares are as the DFT code divides it among the atoms, and another division would give other shares.", "zero_of_the_shifts": "The blank only adds HfO₂ to HfO₂, which should shift nothing, yet its vacuum step lies 0.26 ± 0.05 V from that of the stack with no layer, for an unknown cause. So the zero of these shifts is unsure by about that much, and those from the blank were mostly more negative than the measured ones.", "threshold_shift_of_all_cells_V": {"mean": -1.542, "standard_error": 0.089, "cells": 127, "mean_from_the_stack_with_no_layer": -1.273}, "r2SCAN": {"vacuum_step_hafnia_less_silica_eV": 0.029, "slab_gap_eV": 3.963, "highest_filled_state_shares": {"O": 0.94, "Si": 0.0, "Hf": 0.06, "Ba": 0.0, "Cs": 0.0}, "lowest_empty_state_shares": {"O": 0.66, "Si": 0.25, "Hf": 0.01, "Ba": 0.05, "Cs": 0.03}, "threshold_shift_V": -1.89, "largest_force_left_eV_per_angstrom": 0.274, "dopants": {"Ba": {"effective_coordination_number": 5.86, "oxygen_bond_angstrom": 2.759, "share_of_its_oxygens_on_Si": 0.5, "share_of_its_oxygens_on_Hf": 0.57}, "Cs": {"effective_coordination_number": 8.91, "oxygen_bond_angstrom": 3.244, "share_of_its_oxygens_on_Si": 0.94, "share_of_its_oxygens_on_Hf": 0.18}}, "Si_O_Si_bridges": 43, "oxygens_on_one_Si": 11, "O_O_bonds": 0}, "structure_from_the_learned_potentials": {"cell_angstrom": [10.5, 10.5, 30.0], "elements": "O O O O Si O Si O O O O O Si O O Si Si Si O Si Si O O O Si O Si O O Si O O O Si O O O O O Si Si O O Si O O O O O Si Si O O O O O O Si Si O Si O O O Si Si O O Si O O Si O Hf Hf O O O O O O O O O O O O Hf O O Hf Hf O O O Hf Hf O O Hf O Hf Hf O Hf Hf Hf Hf O O Hf O Hf O O O O O O O O O O Hf O O O O Hf Hf Hf Hf O O O O Hf O Hf O O Hf O O O O O Ba Cs Ba O Ba Cs Ba O Ba O Ba O", "tags": "010011110010000101000110111100010010000011101100100010111111000110101101212112222211122112221222111211121121112222121111211121222112122222212111111111111111111", "positions_angstrom": [[7.958, 3.794, 7.846], [6.164, 8.522, 10.2], [5.118, 6.359, 5.546], [9.864, 5.05, 6.295], [2.936, 9.538, 9.896], [0.911, 2.756, 10.054], [4.568, 4.371, 10.392], [10.48, 1.132, 11.975], [9.252, 0.925, 7.997], [0.346, 1.408, 5.864], [5.063, 5.99, 10.332], [6.62, 9.999, 7.86], [1.799, 3.466, 8.808], [5.679, 4.941, 7.634], [5.818, 0.955, 5.686], [10.109, 6.328, 12.377], [1.825, 1.175, 6.542], [8.681, 0.698, 12.373], [1.164, 7.209, 6.752], [4.845, 2.131, 6.237], [5.746, 4.946, 6.002], [6.068, 3.669, 9.9], [7.578, 9.823, 12.46], [1.703, 10.051, 6.547], [0.912, 1.146, 10.616], [7.582, 0.246, 16.375], [6.353, 6.956, 10.592], [9.49, 4.29, 18.647], [5.318, 7.782, 7.875], [0.31, 5.913, 7.326], [3.46, 8.271, 6.2], [5.344, 8.69, 13.723], [8.858, 8.914, 9.026], [5.643, 9.071, 8.808], [3.088, 8.611, 11.154], [2.117, 8.838, 8.626], [7.311, 4.863, 5.537], [4.976, 3.59, 5.485], [1.847, 2.175, 7.83], [2.095, 8.552, 7.027], [9.054, 7.374, 9.561], [8.989, 5.216, 12.754], [8.416, 0.664, 10.561], [9.296, 1.217, 6.367], [6.71, 7.16, 12.153], [3.304, 3.941, 9.375], [4.357, 10.012, 9.126], [9.771, 6.56, 8.352], [7.652, 6.484, 9.726], [6.4, 3.652, 8.318], [5.002, 7.804, 6.275], [8.697, 2.614, 5.791], [9.706, 7.276, 11.033], [8.28, 0.032, 5.818], [0.264, 0.019, 9.673], [9.149, 0.432, 14.042], [6.117, 5.826, 15.505], [9.196, 10.474, 9.315], [6.833, 8.521, 13.085], [9.074, 6.367, 15.907], [6.719, 10.214, 6.222], [3.318, 1.574, 5.964], [5.481, 2.404, 7.747], [8.285, 6.852, 18.951], [8.987, 0.013, 15.61], [8.514, 4.124, 6.349], [2.437, 0.56, 10.565], [6.064, 8.851, 5.598], [0.435, 0.775, 17.694], [8.012, 2.161, 12.605], [1.253, 4.799, 8.059], [9.132, 7.635, 14.904], [6.511, 2.493, 22.691], [6.57, 7.967, 19.123], [7.976, 2.49, 24.084], [4.891, 1.022, 16.787], [2.734, 3.682, 19.435], [1.258, 5.993, 22.694], [1.258, 9.497, 22.691], [1.26, 2.496, 22.701], [9.234, 9.506, 22.493], [4.022, 7.747, 24.45], [0.012, 9.918, 18.47], [9.975, 1.063, 16.375], [0.884, 6.008, 19.039], [6.828, 4.238, 24.513], [3.985, 9.507, 22.494], [9.61, 9.517, 20.229], [7.766, 2.013, 19.201], [4.02, 4.245, 24.461], [5.398, 7.741, 22.984], [7.98, 5.99, 24.083], [7.106, 3.974, 17.211], [1.583, 7.746, 24.503], [9.236, 2.494, 22.502], [5.392, 0.743, 22.983], [6.64, 3.968, 19.333], [0.995, 5.654, 12.067], [3.089, 8.651, 18.994], [0.142, 0.746, 22.986], [5.317, 7.941, 20.747], [5.061, 7.63, 15.468], [4.119, 9.658, 20.41], [6.833, 7.741, 24.509], [1.026, 4.066, 18.436], [3.54, 10.267, 17.574], [7.98, 9.495, 24.08], [4.007, 2.419, 20.317], [5.406, 9.809, 18.719], [10.179, 0.813, 20.886], [2.73, 5.993, 24.08], [6.507, 9.492, 22.694], [2.729, 2.494, 24.088], [9.268, 4.245, 24.457], [7.796, 9.528, 19.515], [1.576, 0.743, 24.512], [1.864, 0.618, 16.957], [3.551, 6.434, 15.175], [1.74, 4.487, 16.712], [5.206, 4.08, 20.821], [9.267, 0.742, 24.458], [10.317, 7.74, 20.834], [5.302, 2.505, 18.758], [9.608, 5.818, 20.158], [6.825, 0.743, 24.509], [8.066, 4.306, 20.677], [4.018, 0.746, 24.457], [1.58, 4.247, 24.515], [0.145, 7.746, 22.981], [9.372, 2.661, 20.258], [7.344, 5.925, 17.036], [0.144, 4.242, 22.989], [5.94, 5.822, 18.716], [9.235, 5.996, 22.497], [9.272, 7.747, 24.45], [3.988, 5.991, 22.497], [2.729, 9.498, 24.078], [3.985, 2.498, 22.502], [5.392, 4.239, 22.988], [0.199, 4.143, 20.883], [6.509, 5.989, 22.698], [6.507, 0.863, 18.006], [9.636, 8.978, 15.721], [5.229, 0.784, 20.949], [0.306, 2.081, 18.651], [3.118, 0.725, 19.517], [4.24, 4.027, 11.879], [8.759, 3.527, 14.761], [1.871, 10.056, 13.834], [8.885, 3.686, 10.763], [3.625, 8.858, 16.204], [1.496, 7.204, 16.812], [5.197, 1.165, 11.781], [4.258, 3.95, 16.284], [7.655, 8.012, 14.394], [3.337, 6.129, 20.113], [6.349, 7.84, 17.123], [3.249, 6.436, 12.536], [10.192, 7.411, 13.678]]}, "structure_after_r2SCAN": {"cell_angstrom": [10.5, 10.5, 30.0], "elements": "O O O O Si O Si O O O O O Si O O Si Si Si O Si Si O O O Si O Si O O Si O O O Si O O O O O Si Si O O Si O O O O O Si Si O O O O O O Si Si O Si O O O Si Si O O Si O O Si O Hf Hf O O O O O O O O O O O O Hf O O Hf Hf O O O Hf Hf O O Hf O Hf Hf O Hf Hf Hf Hf O O Hf O Hf O O O O O O O O O O Hf O O O O Hf Hf Hf Hf O O O O Hf O Hf O O Hf O O O O O Ba Cs Ba O Ba Cs Ba O Ba O Ba O", "tags": "010011110010000101000110111100010010000011101100100010111111000110101101212112222211122112221222111211121121112222121111211121222112122222212111111111111111111", "positions_angstrom": [[7.958, 3.794, 7.846], [6.138, 8.502, 10.204], [5.118, 6.359, 5.546], [9.864, 5.05, 6.295], [2.952, 9.534, 9.89], [0.92, 2.755, 10.028], [4.564, 4.339, 10.398], [10.596, 1.129, 11.906], [9.252, 0.925, 7.997], [0.346, 1.408, 5.864], [5.081, 5.962, 10.358], [6.62, 9.999, 7.86], [1.799, 3.466, 8.808], [5.679, 4.941, 7.634], [5.818, 0.955, 5.686], [10.44, 6.283, 12.132], [1.825, 1.175, 6.542], [8.885, 0.67, 12.333], [1.164, 7.209, 6.752], [4.845, 2.131, 6.237], [5.746, 4.946, 6.002], [6.064, 3.653, 9.897], [7.854, 9.752, 12.279], [1.703, 10.051, 6.547], [0.97, 1.147, 10.54], [8.245, 0.181, 16.321], [6.381, 6.928, 10.55], [10.122, 4.35, 18.314], [5.318, 7.782, 7.875], [0.31, 5.913, 7.326], [3.46, 8.271, 6.2], [5.78, 8.665, 13.644], [8.858, 8.914, 9.026], [5.643, 9.071, 8.808], [3.131, 8.614, 11.149], [2.117, 8.838, 8.626], [7.311, 4.863, 5.537], [4.976, 3.59, 5.485], [1.847, 2.175, 7.83], [2.095, 8.552, 7.027], [9.049, 7.371, 9.537], [9.455, 5.176, 12.755], [8.513, 0.746, 10.515], [9.296, 1.217, 6.367], [6.925, 7.068, 12.058], [3.317, 3.925, 9.363], [4.357, 10.012, 9.126], [9.771, 6.56, 8.352], [7.64, 6.496, 9.615], [6.4, 3.652, 8.318], [5.002, 7.804, 6.275], [8.697, 2.614, 5.791], [9.715, 7.279, 10.996], [8.28, 0.032, 5.818], [0.318, 0.004, 9.611], [9.473, 0.222, 13.864], [6.432, 5.83, 15.23], [9.238, 10.472, 9.303], [7.222, 8.428, 12.95], [9.623, 6.33, 15.638], [6.719, 10.214, 6.222], [3.318, 1.574, 5.964], [5.481, 2.404, 7.747], [9.002, 7.024, 18.655], [9.536, -0.07, 15.429], [8.514, 4.124, 6.349], [2.488, 0.566, 10.509], [6.064, 8.851, 5.598], [1.12, 0.858, 17.338], [8.19, 2.084, 12.685], [1.253, 4.799, 8.059], [9.714, 7.58, 14.619], [7.254, 2.577, 22.303], [7.245, 8.041, 18.777], [8.719, 2.574, 23.695], [5.602, 1.061, 16.516], [3.502, 3.737, 18.778], [2.001, 6.077, 22.306], [2.002, 9.581, 22.302], [2.004, 2.58, 22.312], [9.977, 9.59, 22.105], [4.765, 7.831, 24.062], [0.749, 9.97, 18.1], [10.641, 0.995, 16.005], [1.572, 6.025, 18.652], [7.571, 4.322, 24.125], [4.728, 9.591, 22.106], [10.269, 9.596, 19.864], [8.47, 2.1, 18.932], [4.764, 4.329, 24.072], [6.141, 7.825, 22.596], [8.724, 6.074, 23.694], [7.783, 4.045, 16.856], [2.326, 7.83, 24.114], [9.98, 2.578, 22.113], [6.135, 0.827, 22.595], [7.396, 4.04, 18.979], [1.229, 5.656, 11.492], [3.659, 8.715, 18.709], [0.885, 0.83, 22.597], [6.005, 8.008, 20.39], [5.365, 7.627, 15.326], [4.75, 9.715, 20.053], [7.577, 7.825, 24.121], [1.636, 4.1, 17.995], [4.198, 10.421, 17.259], [8.724, 9.579, 23.691], [4.711, 2.517, 19.924], [5.998, 9.803, 18.391], [10.902, 0.862, 20.5], [3.474, 6.077, 23.691], [7.251, 9.576, 22.306], [3.472, 2.578, 23.7], [10.011, 4.329, 24.069], [8.431, 9.692, 19.124], [2.32, 0.827, 24.124], [2.561, 0.868, 16.629], [3.811, 6.468, 15.19], [1.95, 4.18, 16.133], [5.902, 4.164, 20.434], [10.011, 0.826, 24.07], [11.044, 7.841, 20.439], [6.028, 2.59, 18.418], [10.287, 5.91, 19.809], [7.568, 0.827, 24.12], [8.78, 4.409, 20.366], [4.762, 0.83, 24.068], [2.323, 4.331, 24.126], [0.889, 7.83, 22.593], [10.083, 2.74, 19.946], [7.792, 5.984, 16.594], [0.888, 4.326, 22.6], [6.673, 5.902, 18.4], [9.978, 6.08, 22.109], [10.016, 7.831, 24.062], [4.731, 6.075, 22.109], [3.473, 9.582, 23.69], [4.729, 2.582, 22.114], [6.136, 4.323, 22.6], [0.938, 4.218, 20.5], [7.252, 6.073, 22.31], [7.194, 0.868, 17.887], [10.205, 8.898, 15.492], [5.936, 0.87, 20.524], [0.907, 2.144, 18.293], [3.773, 0.824, 19.184], [4.259, 3.983, 11.887], [9.861, 3.582, 14.925], [2.159, 10.13, 13.65], [8.847, 3.643, 10.885], [4.043, 9.013, 15.92], [1.904, 7.625, 16.779], [5.401, 1.078, 11.87], [4.754, 3.779, 16.071], [8.244, 7.915, 14.087], [4.034, 6.167, 19.73], [6.827, 7.882, 16.804], [3.29, 6.415, 12.56], [10.799, 7.339, 13.418]]}, "run_times": ["melt and quench of 2 cells with the learned potential PET-MAD, 64 runs (159 atoms): 1,975 to 6,452 s each on 4 vCPUs (AMD EPYC, Intel Xeon).", "r²SCAN relaxation, 127 runs (159 atoms): 155 to 1,009 s each on 16 vCPUs (AMD EPYC, Intel Xeon).", "HSE06 single point, 4 runs (159 atoms): 439 to 896 s each on 16 vCPUs (AMD EPYC, Intel Xeon).", "r²SCAN relaxation (159 atoms): 468 s on 16 vCPUs (AMD EPYC)."]}